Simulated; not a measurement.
{"formula": "Ca2YRuO6", "space_group": "Pc", "property": "electric field gradients and quadrupole couplings", "method": {"name": "r²SCAN", "program": "dft", "known_error": "In our tests on 74 crystals, none a known magnet or with a U, 83 quadrupole couplings lay typically 10% from the measured ones, but small ones can be far off, and in four salts with nearly degenerate d orbitals Fe's Mössbauer splittings were mostly 1.6 to 3 times too large."}, "notes": ["The gradients are for atoms at rest. Vzz is the tensor's principal value of largest size. A coupling is the size of eQVzz/h, for the isotope's tabulated quadrupole moment Q (Stone, IAEA, INDC(NDS)-0833, 2021). A site's number counts its element's sites in the structure's order.", "The gradients are those of the magnetic state, whose order, uneven filling of the orbitals or slight distortion can give a site a gradient or an asymmetry that the structure's symmetry forbids. Where it makes a site's atoms differ, the largest is given. An NQR line leaves out the hyperfine field of that order, which would split it.", "The remaining notes are on the crystal's structure and ground state.", "r²SCAN can choose the wrong magnetic order, or give one to a crystal that really has none."], "caution": "Some of these results are doubtful; see the notes after them.", "structure": {"cell": {"a": 5.469, "b": 5.807, "c": 9.655, "beta": 124.6}, "sites": [["Ca", "2a", 0, 0.1899, 0], ["Ca", "2a", 0.2642, 0.2419, 0.746], ["Y", "2a", 0.5301, 0.318, 0.4901], ["Ru", "2a", 0.7632, 0.2495, 0.2459], ["O", "2a", 0.1267, 0.1922, 0.4729], ["O", "2a", 0.4179, 0.3137, 0.0184], ["O", "2a", 0.5272, 0.0804, 0.3049], ["O", "2a", 0.662, 0.4758, 0.8226], ["O", "2a", 0.8441, 0.0392, 0.6699], ["O", "2a", 0.9942, 0.4343, 0.1924]], "relaxed_in": "r²SCAN", "starting_structure": "a guess, made by putting other elements into another crystal's structure, and relaxing or resizing it with learned potentials"}, "values": {"sites": {"Ca1": {"Vzz_1e21_V_per_m2": -2.99, "asymmetry": 0.74, "isotope": "43Ca", "quadrupole_coupling_size_MHz": 2.95, "highest_NQR_line_MHz": 0.594}, "Ca2": {"Vzz_1e21_V_per_m2": -1.68, "asymmetry": 0.53, "isotope": "43Ca", "quadrupole_coupling_size_MHz": 1.65, "highest_NQR_line_MHz": 0.344}, "Y": {"Vzz_1e21_V_per_m2": -9.7, "asymmetry": 0.89}, "Ru": {"Vzz_1e21_V_per_m2": -2.81, "asymmetry": 0.43, "isotope": "101Ru", "quadrupole_coupling_size_MHz": 31.2, "highest_NQR_line_MHz": 9.05}, "O1": {"Vzz_1e21_V_per_m2": 6.08, "asymmetry": 0.12, "Vzz_axis": "towards a neighbouring Ru", "isotope": "17O", "quadrupole_coupling_size_MHz": 3.76, "highest_NQR_line_MHz": 1.13}, "O2": {"Vzz_1e21_V_per_m2": 6.65, "asymmetry": 0.15, "Vzz_axis": "towards a neighbouring Ru", "isotope": "17O", "quadrupole_coupling_size_MHz": 4.11, "highest_NQR_line_MHz": 1.23}, "O3": {"Vzz_1e21_V_per_m2": 5.18, "asymmetry": 0.49, "Vzz_axis": "towards a neighbouring Ru", "isotope": "17O", "quadrupole_coupling_size_MHz": 3.2, "highest_NQR_line_MHz": 0.921}, "O4": {"Vzz_1e21_V_per_m2": 6.34, "asymmetry": 0.53, "Vzz_axis": "towards a neighbouring Ru", "isotope": "17O", "quadrupole_coupling_size_MHz": 3.92, "highest_NQR_line_MHz": 1.12}, "O5": {"Vzz_1e21_V_per_m2": 6.16, "asymmetry": 0.47, "Vzz_axis": "towards a neighbouring Ru", "isotope": "17O", "quadrupole_coupling_size_MHz": 3.81, "highest_NQR_line_MHz": 1.1}, "O6": {"Vzz_1e21_V_per_m2": 4.92, "asymmetry": 0.73, "Vzz_axis": "towards a neighbouring Ru", "isotope": "17O", "quadrupole_coupling_size_MHz": 3.05, "highest_NQR_line_MHz": 0.842}}}, "ground_state": {"method": "r²SCAN", "program": "dft", "energy_above_hull_meV_per_atom": 13, "magnetic_order": "antiferromagnetic"}, "notes_on_the_results": {"notes": ["By Löwdin's projections, O2's p orbital along the axis of Vzz holds 1.55 electrons, and the two across it 1.71 each on average; O4's p orbital along the axis of Vzz holds 1.55 electrons, and the two across it 1.71 each on average; O5's p orbital along the axis of Vzz holds 1.56 electrons, and the two across it 1.71 each on average. These counts move charge from anions to cations, so they compare only between sites with like neighbours, and to about 0.03 electron. In our tests an imbalance of under 0.2 electron followed the gradient poorly.", "Where the asymmetry is near 1, Vzz's sign and axis say little.", "The remaining notes are on the crystal's structure and ground state.", "Without a U, the gap in r²SCAN of a compound with moments on an open d shell can be several times too narrow.", "The ground state leaves out spin–orbit coupling, which is strong on Ru, and can change or remove the moments, and with them the order and any gap."]}, "run_times": {"this_property": ["r²SCAN single point with electric field gradients (40 atoms, 75 k-points, spin-polarised): 77 s on 16 vCPUs (AMD EPYC).", "r²SCAN single point (40 atoms, 75 k-points, spin-polarised): 95 s on 16 vCPUs (AMD EPYC).", "Together these used 46 vCPU-minutes."]}}